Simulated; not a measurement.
{"formula": "BaZnB2O5", "space_group": "C2", "property": "Raman spectrum", "method": {"name": "harmonic modes at Γ, from force constants, Born charges and Raman tensors by perturbation theory in r²SCAN, with Placzek's formula for a powder's areas at 532 nm and 300 K, off resonance", "program": "The DFT code, with our own scripts for the modes, their symmetries and their areas", "known_error": "In our tests on 40 insulators, half of 110 measured Raman lines were met within 1.4%, and nine in ten within 7%; the line of largest area was the one that is measured strongest in 8 of 10 crystals (whose spectra we took from memory), and no efficiency was set against a measured one."}, "notes": ["Strongest means of largest area. Widths aren't calculated, and a narrow line may stand taller.", "Only a few kinds of bond are examined in naming a mode's motion, so it may also stretch others.", "Stability away from Γ wasn't calculated.", "The remaining notes are on the crystal's structure and ground state.", "The gap in r²SCAN is typically 20 to 30% too narrow, by our tests."], "caution": "Some of these results are doubtful; see the notes after them.", "structure": {"cell": {"a": 6.281, "b": 9.171, "c": 4.164, "beta": 99}, "sites": [["Ba", "2a", 0, 0, 0], ["Zn", "2b", 0, 0.4027, 0.5], ["B", "4c", 0.1725, 0.6915, 0.3748], ["O", "2b", 0, 0.7593, 0.5], ["O", "4c", 0.1999, 0.2776, 0.7821], ["O", "4c", 0.2122, 0.5465, 0.4103]], "relaxed_in": "r²SCAN", "starting_structure": "a calculated one, made by putting other elements into a structure from the Materials Project or the Crystallography Open Database and relaxing it with the learned potential PET-OMat"}, "values": {"lines_allowed_by_symmetry": 24, "strongest_line_cm-1": 396, "strongest_line_percent_of_area": 16, "strongest_line_efficiency_1e-9_per_cm_per_sr": 14, "total_efficiency_1e-9_per_cm_per_sr": 92, "lines": [{"frequency_cm-1": 102, "symmetry": "A", "area_percent_of_strongest": 28, "kinetic_energy_and_motion": "Ba 52%, Zn 28%, O 16%"}, {"frequency_cm-1": 103, "symmetry": "B", "area_percent_of_strongest": 12, "kinetic_energy_and_motion": "Zn 48%, Ba 33%, O 18%"}, {"frequency_cm-1": 129, "symmetry": "B", "area_percent_of_strongest": 15, "kinetic_energy_and_motion": "Ba 42%, O 32%, Zn 20%"}, {"frequency_cm-1": 150, "symmetry": "B", "area_percent_of_strongest": 22, "kinetic_energy_and_motion": "O 57%, Zn 23%"}, {"frequency_cm-1": 159, "symmetry": "B", "area_percent_of_strongest": 45, "kinetic_energy_and_motion": "O 69%, Ba 21%"}, {"frequency_cm-1": 167, "symmetry": "A", "area_percent_of_strongest": 45, "kinetic_energy_and_motion": "O 92%; bends B₂O₅ groups"}, {"frequency_cm-1": 198, "symmetry": "B", "area_percent_of_strongest": 11, "kinetic_energy_and_motion": "O 65%, Zn 27%"}, {"frequency_cm-1": 232, "symmetry": "A", "area_percent_of_strongest": 21, "kinetic_energy_and_motion": "O 60%, Zn 30%"}, {"frequency_cm-1": 254, "symmetry": "B", "area_percent_of_strongest": 20, "kinetic_energy_and_motion": "O 81%"}, {"frequency_cm-1": 327, "symmetry": "A", "area_percent_of_strongest": 49, "kinetic_energy_and_motion": "O 97%; bends B₂O₅ groups"}, {"frequency_cm-1": 396, "symmetry": "A", "area_percent_of_strongest": 100, "kinetic_energy_and_motion": "O 81%; stretches Zn–O"}, {"frequency_cm-1": 425, "symmetry": "B", "area_percent_of_strongest": 9, "kinetic_energy_and_motion": "O 81%, Zn 17%; stretches Zn–O"}, {"frequency_cm-1": 457, "symmetry": "B", "area_percent_of_strongest": 13, "kinetic_energy_and_motion": "O 73%, B 20%; bends B₂O₅ groups"}, {"frequency_cm-1": 481, "symmetry": "A", "area_percent_of_strongest": 57, "kinetic_energy_and_motion": "O 76%; bends B₂O₅ groups"}, {"frequency_cm-1": 633, "symmetry": "B", "area_percent_of_strongest": 5, "kinetic_energy_and_motion": "O 83%, B 16%; bends B₂O₅ groups"}, {"frequency_cm-1": 673, "symmetry": "A", "area_percent_of_strongest": 35, "kinetic_energy_and_motion": "O 91%; bends B₂O₅ groups"}, {"frequency_cm-1": 727, "symmetry": "B", "area_percent_of_strongest": "<1", "kinetic_energy_and_motion": "B 75%, O 24%; bends B₂O₅ groups"}, {"frequency_cm-1": 737, "symmetry": "A", "area_percent_of_strongest": 4, "kinetic_energy_and_motion": "B 77%, O 23%; bends B₂O₅ groups"}, {"frequency_cm-1": 836, "symmetry": "A", "area_percent_of_strongest": 36, "kinetic_energy_and_motion": "O 85%, B 15%; stretches B–O symmetrically"}, {"frequency_cm-1": 994, "symmetry": "B", "area_percent_of_strongest": "<1", "kinetic_energy_and_motion": "O 99%; stretches B–O"}, {"frequency_cm-1": 1147, "symmetry": "B", "area_percent_of_strongest": 1, "kinetic_energy_and_motion": "B 62%, O 38%; stretches B–O"}, {"frequency_cm-1": 1277, "symmetry": "A", "area_percent_of_strongest": 99, "kinetic_energy_and_motion": "B 71%, O 29%; stretches B–O symmetrically"}, {"frequency_cm-1": 1329, "symmetry": "B", "area_percent_of_strongest": 5, "kinetic_energy_and_motion": "B 73%, O 27%; stretches B–O antisymmetrically"}, {"frequency_cm-1": 1349, "symmetry": "A", "area_percent_of_strongest": 4, "kinetic_energy_and_motion": "B 76%, O 24%; stretches B–O antisymmetrically"}], "optical_modes_by_where_symmetry_allows_them": {"Raman and infrared": "11A + 13B"}, "mean_electronic_permittivity": 2.88}, "ground_state": {"method": "r²SCAN", "program": "dft", "energy_above_hull_meV_per_atom": 9, "magnetic_order": "none"}, "notes_on_the_results": {"notes": ["The line at 1277 cm⁻¹ is 99% as strong as the strongest, so a small error could make them change places.", "In the vibration at 396 cm⁻¹, with the largest move of an atom taken as 0.1 Å, the first-order changes of length include −0.02 to +0.09 Å for Zn–O (1.95 Å long) and −0.07 to +0.01 Å for Ba–O (2.71 to 3.04 Å long, and changing most at 3.04).", "For the three strongest lines, the sites with at least 15% of the kinetic energy are: O2 (81%) in the A line at 396 cm⁻¹; B (71%) and O2 (17%) in the A line at 1277 cm⁻¹; O2 (43%) and O3 (33%) in the A line at 481 cm⁻¹. An element's sites are numbered in the structure's order.", "Polar modes are given at their transverse frequencies, with only the Raman area that is scattered within about 15 cm⁻¹ of those. Their longitudinal and oblique waves scatter at other frequencies, up to 1472 cm⁻¹, and are left out of the lines, the total and the shares."]}, "run_times": {"this_property": ["r²SCAN DFPT Γ-point phonons, permittivity and Born charges with their ground state (9 atoms, 80 k-points, further k-points of its own for the field's response): 14 s on 16 vCPUs (AMD EPYC).", "r²SCAN DFPT Raman tensors and χ⁽²⁾ with their ground state (9 atoms, 36 k-points, 96-point k-mesh for the density and further k-points of its own for the field's response): 29 s on 16 vCPUs (AMD EPYC).", "Together these used 11 vCPU-minutes."]}}